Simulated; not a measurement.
{"formula": "LiFeAs", "space_group": "P4/nmm", "property": "magnetocrystalline anisotropy and orbital moments", "method": {"name": "r²SCAN with spin–orbit coupling, in the projected form, by second variation, summed by tetrahedra", "program": "dft", "known_error": "On 20 ferromagnetic metals in our tests, given their measured structures and orders, it had the measured easy direction for 16 and the anisotropy constant within a factor of two for 10, but another order can reverse its sign. r²SCAN has no unique form for spins that can tilt. On 60 random magnets with small cells, in the DFT code but with smearing, older PAW data and coarser k-meshes, the spin–orbit part in its multicollinear form, which we trust less, differed from the projected form's by a median of 21%, and had the other sign for 6. In the projected form, second variation came within 10% of self-consistent runs for 56 of the 58 of those that had both."}, "notes": ["In the calculated order, spins are opposed in half of the Fe–Fe pairs at 2.73 Å and in all at 3.86 Å. The real crystal's pattern can be another.", "The anisotropy is for 0 K, and includes the dipolar energy. We haven't tested the orbital moments against measurements.", "The remaining notes are on the crystal's structure and ground state.", "In square sheets of Fe in tetrahedra, r²SCAN gives moments that are too large, and often a gap. Real crystals with such sheets are mostly metals, with smaller moments or, as in FeSe and LiFeAs, no magnetic order.", "r²SCAN can give a metal moments that are too large, or that the real one lacks, and can choose the wrong order."], "caution": "The crystal's structure or ground state is in some doubt; see the notes after the results.", "structure": {"origin_choice": 2, "cell": {"a": 3.864, "c": 6.322}, "sites": [["Li", "2c", 0.25, 0.25, 0.3425], ["Fe", "2a", 0.75, 0.25, 0], ["As", "2c", 0.25, 0.25, 0.7628]], "relaxed_in": "r²SCAN", "starting_structure": "a measured one from the Crystallography Open Database"}, "values": {"anisotropy_constant_MJ_per_m3": 0.21, "anisotropy_energy_meV_per_magnetic_atom": 0.06, "easy_axis": "[1 −1 0]", "hard_axis": "c", "direction_is_clear_of_the_k_point_error": true, "orbital_moments_μB": {"spins along [1 −1 0]": {"Fe": 0.065}, "spins along [110]": {"Fe": 0.067}}}, "ground_state": {"method": "r²SCAN", "program": "dft", "energy_above_hull_meV_per_atom": 0, "magnetic_order": "antiferromagnetic"}, "notes_on_the_results": {"notes": ["Spin–orbit coupling is added to the collinear state by second variation. In r²SCAN the spin moments within atomic spheres are Fe ±2.83 μB.", "The easiest direction is [1 −1 0]. Spins along [110] cost 0.060 meV per magnetic atom more, and along c, the hardest, 0.177. The barrier between the first two is K = 0.205 MJ/m³, to within about 0.002 from the k-points and how they are summed. The order has less symmetry than the crystal, and these directions are for one of its domains.", "In meV per magnetic atom, the energy along [110] less that along [1 −1 0] is made of −0.051 from spin–orbit coupling in second variation with smearing, −0.001 from removing the smearing and +0.112 from the dipolar fields between the atoms (without a sample's shape). Half the change in each element's spin–orbit energy is Li +0.000, Fe −0.098, As +0.048. That splits what two elements cause together equally between them, and would add up to the first part if second order were exact.", "Orbital moments are means over a site's atoms, projected on orthogonalised (Löwdin) atomic orbitals, in second variation, and positive where parallel to the atom's spin.", "The dipolar part is summed over the spin density of the run without spin–orbit coupling. It leaves out each atom's field on itself, taking an atom to be all the points that lie nearest to it. With touching spheres as the atoms, it would be +0.108 meV per magnetic atom, in place of +0.112.", "In its projected form, r²SCAN sees the spin density only along the direction that is being tested, so a tilt of the spins away from that direction has no exchange field.", "The finest k-mesh has 1,944 points. The directions' energies are summed on it by tetrahedra, which have no smearing but converge more slowly with the k-mesh. The density, the spin and orbital moments and the elements' shares have a Gaussian smearing of 0.1 eV. The PAW data and the cutoff, of 561 eV, are the defaults of the DFT code.", "The remaining notes are on the crystal's structure and ground state.", "Its volume ends 5% larger than in the measured structure from which it began, which is beyond the usual error.", "Learned potentials relaxed some other structures of this formula and put them higher, and DFT didn't calculate them, so one may still be lower.", "In its magnetic order, a distortion strains the crystal by up to 2.1%, which is averaged out in the structure that is given."]}, "run_times": {"this_property": ["r²SCAN single point (12 atoms, 243 k-points, spin-polarised): 31 s on 4 vCPUs (Intel Xeon).", "NumPy and SciPy, dipolar sum over the spin density: 7 s on 4 vCPUs (Intel Xeon).", "r²SCAN single point with force-theorem magnetic anisotropy, continued from the converged state (12 atoms, 243 k-points, 1,944-point k-mesh for the non-self-consistent bands, spin-polarised): 9.0 min on 4 vCPUs (Intel Xeon).", "Together these used 39 vCPU-minutes."]}}